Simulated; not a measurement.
{"formula": "AgCuGeSe3", "space_group": "Cc", "property": "electric field gradients and quadrupole couplings", "method": {"name": "r²SCAN", "program": "dft", "known_error": "In our tests on 74 crystals, 83 quadrupole couplings of various elements lay typically 10% from the measured ones, and within 25% four times in five, though small ones can be far off."}, "notes": ["The gradients are for atoms at rest. Vzz is the tensor's principal value of largest size. A coupling is the size of eQVzz/h, for the isotope's tabulated quadrupole moment Q (Stone, IAEA, INDC(NDS)-0833, 2021). A site's number counts its element's sites in the structure's order.", "The remaining notes are on the crystal's structure and ground state.", "r²SCAN puts Cu's and Ag's filled d levels too high, so such a compound's gap is typically 0.6 to 1.1 eV too narrow, and can close."], "values": {"sites": {"Ag": {"Vzz_1e21_V_per_m2": -3.02, "asymmetry": 0.44}, "Cu": {"Vzz_1e21_V_per_m2": 3.42, "asymmetry": 0.47, "Vzz_axis": "at 65° to its shortest bond (to Se)", "isotope": "63Cu", "quadrupole_coupling_size_MHz": 18.2, "highest_NQR_line_MHz": 9.41}, "Ge": {"Vzz_1e21_V_per_m2": -6.94, "asymmetry": 0.79, "isotope": "73Ge", "quadrupole_coupling_size_MHz": 32.9, "highest_NQR_line_MHz": 5.2}, "Se1": {"Vzz_1e21_V_per_m2": -27.2, "asymmetry": 0.71}, "Se2": {"Vzz_1e21_V_per_m2": 32.1, "asymmetry": 0.01}, "Se3": {"Vzz_1e21_V_per_m2": 34.4, "asymmetry": 0.23}}}, "structure": {"cell": {"a": 7.03, "b": 12.17, "c": 7.08, "beta": 111.35}, "sites": [["Ag", "4a", 0, 0.2507, 0], ["Cu", "4a", -0.0036, 0.0848, 0.485], ["Ge", "4a", 0.0209, 0.417, 0.5139], ["Se", "4a", 0.369, 0.0724, 0.6338], ["Se", "4a", 0.381, 0.4304, 0.6239], ["Se", "4a", 0.4024, 0.2475, 0.1026]], "relaxed_in": "r²SCAN", "starting_structure": "a calculated one from the Materials Project"}, "ground_state": {"method": "r²SCAN", "program": "dft", "energy_above_hull_meV_per_atom": 20, "magnetic_order": "none"}, "notes_on_the_results": {"notes": ["By Löwdin's projections, Cu's d orbitals hold 9.79 electrons, and dxy + dx²−y² − (dxz + dyz)/2 − dz² is +0.01, with z along the axis of Vzz. These counts move charge from anions to cations, so they compare only between sites with like neighbours, and to about 0.03 electron. A positive imbalance makes Vzz more positive, but uneven p orbitals, which aren't counted, often outweigh it."]}, "run_times": {"this_property": ["r²SCAN single point with electric field gradients (12 atoms, 135 k-points): 46 s on 4 vCPUs (AMD EPYC).", "r²SCAN single point (12 atoms, 135 k-points): 58 s on 4 vCPUs (AMD EPYC).", "Together these used 6.9 vCPU-minutes."]}}